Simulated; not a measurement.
{"formula": "HoPO4", "space_group": "I4_1/amd", "property": "the optical frequencies, with the atoms that move in each", "method": {"name": "lattice dynamics at Γ, starting from the crystal as relaxed in MS2", "program": "VASP 6.6.1", "run_in": "MS2", "as_run": ["VASP calculated the vibrations at Γ from displacements in MS2, for the relaxed crystal."], "in_general": "The harmonic frequencies at the zone centre of the primitive cell are calculated in the ground state's own method and magnetic order, for a metal or an insulator. They leave out the longitudinal shift, anharmonicity and the rest of the zone, so they can't show that a crystal is stable. Against 15 or more crystals' measurements, r²SCAN's and HSE06's highest frequency was typically 2 or 3% off, more if soft. Our DFT code gives the force constants, or VASP the forces on displaced atoms, from which our own scripts take them. The scripts impose the crystal's symmetry and the acoustic sum rule, and find the modes.", "caveats": ["Our PAW files hold the 4f electrons of Ho in the core, as those of a trivalent ion, so its 4f moments and levels are left out unless a method treats that shell by name."]}, "notes": ["VASP calculated the vibrations at Γ from displacements in MS2, for the relaxed crystal."], "values": {"lowest_optical_vibration_at_Γ_in_cm⁻¹": 113, "highest_vibration_at_Γ_without_the_longitudinal_shift_in_cm⁻¹": 1054}, "structure": {"origin_choice": 2, "cell": {"a": 6.853, "c": 5.97}, "sites": [["Ho", "4a", 0, 0.75, 0.125], ["P", "4b", 0, 0.25, 0.375], ["O", "16h", 0, 0.0745, 0.2139]], "relaxed_in": "MS2", "starting_structure": "a measured one from the Crystallography Open Database"}, "notes_on_the_results": {"notes": ["Optical vibrations at Γ in cm⁻¹, each with the element that has the largest share of its kinetic energy: 113 (100% O), 129 (×2, 80% Ho), 137 (95% Ho), 176 (×2, 76% O), 186 (×2, 48% O), 229 (100% O), 257 (55% O), 279 (×2, 74% O), 294 (68% O), 320 (100% O), 324 (×2, 97% O), 407 (100% O), 472 (100% O), 505 (×2, 72% O), 550 (100% O), 564 (×2, 79% O), 616 (65% O), 639 (70% O), 977 (100% O), 983 (×2, 58% O), 992 (100% O), 1012 (×2, 58% O), 1053 (55% O), 1054 (60% O). In a polar crystal these are the transverse frequencies.", "Each element's frequency in cm⁻¹, if one of its atoms moved in every primitive cell, all in step, with the other atoms held, as a root mean square over sites and directions: Ho 147, P 731 and O 588. The root mean square of all the frequencies at Γ, with the three acoustic ones as zero, is 568 cm⁻¹."]}, "run_times": {"this_calculation": ["VASP, MS2 forces in one displaced cell for Γ phonons, 8 runs (12 atoms, 4×4×4 k-mesh): 55 s to 3.0 min each on 16 vCPUs, summing to 13 min."]}}